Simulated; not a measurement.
{"formula": "K2LiCoH6", "space_group": "P-3m1", "property": "spin–orbit splittings at the band edges", "method": {"name": "r²SCAN with spin–orbit coupling", "program": "dft", "known_error": "In our tests on 11 semiconductors with no atom heavier than tellurium, r²SCAN's split-off energies were typically 5% under the measured ones (in Carrier and Wei, arXiv:cond-mat/0403409), while its gaps are usually too narrow, and its spin splittings have had only one test against measurement (Sakano et al., arXiv:1205.3005)."}, "notes": ["The bands, and so the gap, were made self-consistent with spin–orbit coupling, with no atom moved.", "The crystal has an inversion, which with time reversal keeps every level twofold, so no band's spins are split.", "The remaining notes are on the crystal's structure and ground state.", "The gap in r²SCAN is typically 20 to 30% too narrow, by our tests."], "values": {"r²SCAN_gap_without_the_coupling_eV": 2.56, "r²SCAN_gap_with_the_coupling_eV": 2.52, "valence_top_at": "Γ", "conduction_bottom_at": "L", "valence_spin_splitting_meV": 0, "valence_spin_splitting_coefficient_α_eV_Å": 0, "conduction_spin_splitting_meV": 0, "conduction_spin_splitting_coefficient_α_eV_Å": 0}, "structure": {"cell": {"a": 5.583, "c": 4.694}, "sites": [["K", "2d", "1/3", "2/3", 0.276], ["Li", "1a", 0, 0, 0], ["Co", "1b", 0, 0, 0.5], ["H", "6i", 0.1315, 0.8685, 0.6913]], "relaxed_in": "r²SCAN", "starting_structure": "a calculated one, made by putting other elements into a structure from the Materials Project or the Crystallography Open Database and relaxing it with the learned potential PET-OMat"}, "ground_state": {"method": "r²SCAN", "program": "dft", "energy_above_hull_meV_per_atom": 0, "magnetic_order": "none"}, "notes_on_the_results": {"notes": ["Without the coupling, the valence edge at M has three levels within 211 meV. With it, the second pair of levels there lies 97 meV lower than the first, and the third 245 meV lower. The closest fit to one threefold level has a split-off energy of 101 meV, with the reverse of the coupling's sign in p orbitals. That doesn't count as a value, since unrelated levels can fit an energy so far under their spread by chance.", "Without the coupling, the conduction edge isn't a threefold level that lies clear of the other bands, so it gets no split-off energy."]}, "run_times": {"this_property": ["r²SCAN+SOC single point with band energies (10 atoms, 80 k-points, with a search for the band edges over many further k-points): 5 s on 16 vCPUs (AMD EPYC)."]}}